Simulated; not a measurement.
{"formula": "LaMgPdCu", "space_group": "R3m", "property": "electric field gradients and quadrupole couplings", "method": {"name": "r²SCAN", "program": "our DFT code", "known_error": "In our tests on 74 crystals, 83 quadrupole couplings of various elements lay typically 10% from the measured ones, and within 25% four times in five, though small ones can be far off."}, "notes": ["The gradients are for atoms at rest. Vzz is the tensor's principal value of largest size. A coupling is the size of eQVzz/h, for the isotope's tabulated quadrupole moment Q (Stone, IAEA, INDC(NDS)-0833, 2021).", "The gradient at Pd is what is left of large parts that cancel. In our repeats of gradients over 0.3 × 10²¹ V/m² that passed our other checks, our DFT code's and VASP's sizes differed by over a quarter at 3 of 36 sites of Pd and 12 of 55 of Pt."], "caution": "Some of these results are doubtful; see the notes after them.", "structure": {"cell": {"a": 4.551, "c": 14.389}, "sites": [["La", "3a", 0, 0, 0], ["Mg", "3a", 0, 0, 0.4978], ["Pd", "3a", 0, 0, 0.7933], ["Cu", "3a", 0, 0, 0.2054]], "relaxed_in": "r²SCAN", "starting_structure": "a calculated one from the Alexandria database"}, "values": {"sites": {"La": {"Vzz_1e21_V_per_m2": -5.96, "asymmetry": 0.0, "isotope": "139La", "quadrupole_coupling_size_MHz": 29.7, "highest_NQR_line_MHz": 6.36}, "Mg": {"Vzz_1e21_V_per_m2": 2.71, "asymmetry": 0.0, "isotope": "25Mg", "quadrupole_coupling_size_MHz": 13.0, "highest_NQR_line_MHz": 3.91}, "Pd": {"Vzz_1e21_V_per_m2": 9.03, "asymmetry": 0.0, "isotope": "105Pd", "quadrupole_coupling_size_MHz": 144, "highest_NQR_line_MHz": 43.2}, "Cu": {"Vzz_1e21_V_per_m2": 5.05, "asymmetry": 0.0, "Vzz_axis": "along c (towards a neighbouring La)", "isotope": "63Cu", "quadrupole_coupling_size_MHz": 26.9, "highest_NQR_line_MHz": 13.4}}}, "ground_state": {"method": "r²SCAN", "program": "our DFT code", "energy_above_hull_meV_per_atom": 51, "magnetic_order": "none"}, "notes_on_the_results": {"notes": ["By Löwdin's projections, Cu's d orbitals hold 9.77 electrons, and dxy + dx²−y² − (dxz + dyz)/2 − dz² is +0.01, with z along the axis of Vzz. These counts move charge from anions to cations, so they compare only between sites with like neighbours, and to about 0.03 electron. A positive imbalance makes Vzz more positive, but uneven p orbitals, which aren't counted, often outweigh it.", "At La, Mg and Pd, a coarser mesh of k-points may change the gradient by up to a quarter, or by 0.04 × 10²¹ V/m² where it is small."]}, "run_times": {"this_property": ["Our DFT code, r²SCAN single point with electric field gradients, 2 runs (4 atoms): 20 s (5,488 k-points) and 36 s (12,800 k-points) on 16 vCPUs (AMD EPYC).", "Our DFT code, r²SCAN single point (4 atoms, 2,700 k-points): 32 s on 4 vCPUs (AMD EPYC).", "Together these used 17 vCPU-minutes."]}}